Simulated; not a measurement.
{"formula": "Mn3(PO4)2", "space_group": "P-1", "property": "band gap", "method": {"name": "HSE06, without phonons or spin–orbit coupling", "program": "dft"}, "notes": ["Whether the gap is direct is judged in the zone of the magnetic cell, which is twice as large as the crystal's primitive cell and folds its bands.", "Excitations within a partly filled d shell can absorb light far below this gap.", "The remaining notes are on the crystal's structure and ground state.", "r²SCAN+U can choose the wrong magnetic order, or give one to a crystal that really has none."], "caution": "The crystal's structure or ground state is in some doubt; see the notes after the results.", "values": {"band_gap_eV": 4.61, "gap_type": "indirect", "least_direct_gap_eV": 4.69, "sizes_of_the_largest_moments_within_atomic_spheres_μB": {"Mn": 4.22}}, "structure": {"cell": {"a": 5.089, "b": 5.285, "c": 6.606, "alpha": 74.77, "beta": 86.2, "gamma": 66.81}, "sites": [["Mn", "1a", 0, 0, 0], ["Mn", "2i", 0.2877, 0.248, 0.3094], ["P", "2i", 0.3573, 0.3681, 0.7809], ["O", "2i", 0.1517, 0.6767, 0.6917], ["O", "2i", 0.2477, 0.2356, 0.9889], ["O", "2i", 0.3416, 0.6393, 0.1813], ["O", "2i", 0.3821, 0.179, 0.6312]], "relaxed_in": "r²SCAN+U (U = 1.7 eV on Mn)", "starting_structure": "a calculated one from the Open Quantum Materials Database"}, "ground_state": {"method": "r²SCAN+U", "program": "dft", "energy_above_hull_meV_per_atom": 17, "band_gap_eV": 3.56, "magnetic_order": "antiferromagnetic", "kind_of_order_is_decided_in_this_method": false}, "notes_on_the_results": {"notes": ["The remaining notes are on the crystal's structure and ground state.", "The crystal lies 17 meV per atom above another structure of this formula, a measured one (COD 1535059) in space group P2_1/c.", "The magnetic order is undecided, since the lowest states are too close to rank with confidence.", "The gap depends on the order: in r²SCAN+U and on the same k-points, another state, with a net moment of 5.0 μB per formula unit, has a gap that is 0.44 eV narrower."], "on_the_method": {"known_error": "We have no test on such salts of divalent manganese, and in our tests on ten ionic halides without moments, to which it gave 4 to 6 eV, HSE06 was 1.1 to 2.6 eV narrower than the measured band gap."}}, "run_times": {"this_property": ["HSE06 single point with band energies (26 atoms, 24 k-points, bands at 4 k-points, spin-polarised): 86 s on 16 vCPUs (Intel Xeon)."]}}